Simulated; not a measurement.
{"step": "Cu(cyclo[CH2CH2CHCHCH2CHCHCH])(hfac)* → Cu(hfac)* + cyclo[CH2CH2CHCHCH2CHCHCH]*", "abbreviations": {"hfac": "hexafluoroacetylacetonate, C5HO2F6"}, "face": "η₂-CuAl(001)", "about": "Part of a network of reactions for the thermal atomic layer deposition of CuAl on itself. The slab was cut from the crystal at rev-vdW-DF2's lattice (a = 12.064, b = 4.085, c = 6.914 Å), and is 11.3 Å thick, with its lowest 70% of atoms held and Al and Cu outermost. That cell is monoclinic, with β = 124.9°. In rev-vdW-DF2 it had the lowest surface energy of 43 endings of 6 low-index faces that aren't polar, each in its smallest cell, at chemical potentials midway between those of the film's equilibria with its two neighbouring solids. In rev-vdW-DF2's tests of this slab with Cl, CO and an adatom, a finer k-mesh than the energies' moved an energy of adsorption by up to 0.02 eV (1.6%), a wider cell (where the site was the same) by 0.01 eV (1.1%), and more held layers by 0.05 eV (3.6%), where the percentages are of those energies' mean size. The film is taken to be this form of the crystal, though it may grow in another, or be amorphous.", "method": "Plane-wave PAW DFT in our DFT code. rev-vdW-DF2 made the structures and vibrations, from starts that learned potentials proposed, and r²SCAN+rVV10, optB88-vdW and RPBE are single points on those structures. optB88-vdW is close kin to rev-vdW-DF2, so their agreement shows little, and RPBE has no dispersion, so it binds large fragments too weakly. A star marks what is adsorbed. Each fragment is alone in its cell on a clean face, where a film that grows is crowded and rough. Energies are electronic, with no zero-point energy unless they say so. The slab is Al72Cu66, with its lowest 96 atoms held, in a cell of 1.48 nm² by 30 Å, with a dipole correction. Its k-mesh is 2×2 shifted for structures and 3×3 shifted for energies, which are extrapolated from a Gaussian smearing of 0.2 eV. Each energy had a search for lower electronic states. rev-vdW-DF2's also tested for a magnet, and the other methods have spin only where it found one. Wavenumbers are with the slab held still, so by the reduced mass the stretch of a bond to one of its atoms is too low, by up to about half where that atom is much the lighter. Reactants and products are each at their lowest found, and apart, from runs that aren't among those timed here. Atoms count as bonded within 1.22 times the sum of their covalent radii plus 0.1 Å, and hollows of different stacking aren't told apart.", "search": "The learned potential PET-MAD began 64 scans, and refined the lowest. Another learned potential climbed from 32 copies of the lowest tops. DFT tried 2 of the lowest paths, and a lower one may exist. Moves between sites and conformers are taken to be faster than the step. One calculator jumped between all these structures, which is the likely cause of any warning on its trajectory's energy.", "known_errors": ["Against 15 barriers of small molecules on Ru, Rh, Ir and NiAl, derived from measurements (three are those of functionals that match molecular beams, one of them RPBE), the mean absolute error was 0.41 eV (46% of the mean size) in rev-vdW-DF2, 0.50 (55%) in r²SCAN+rVV10, 0.35 (39%) in optB88-vdW and 0.16 (18%) in RPBE. On average rev-vdW-DF2 put the 7 from the gas 0.56 eV (77%) too low, the 5 splittings on the surface 0.29 eV (31%) too low and the 3 recombinations 0.28 eV (22%) too high. In rev-vdW-DF2, 29 differences between them of over 0.2 eV (0.87 on average) were 58% off, and 86% had the right sign. So rev-vdW-DF2 missed our pass mark (0.2 eV and 25%, with differences under 50% off and 85% right in sign). RPBE met it. Trends between faces are barely tested. No measured case had a halogen, a precursor or a large ligand, or was on Mo or a silicide.", "In all 26 whole reactions that were checked against tabulated enthalpies (of metal halides, carbonyls and RuO₄), all four methods put the way from the gaseous precursor to the film too far uphill, by a mean 1.6 to 1.9 eV a molecule (47% to 57% of the mean size). Their spread doesn't show this error, and how it's shared among the steps is unknown.", "A random 162 steps were searched again on PET-MAD alone, about three times as hard and from another seed. In rev-vdW-DF2 its top was over 0.1 eV lower (about 14% of a typical barrier) in 24, and that much higher in 11. Only 10 of the lower ones were converged saddles that lead to the products, and those were at most 0.5 eV lower.", "As a test of the program alone, VASP made r²SCAN+rVV10 single points on the same structures for 1099 steps of smaller fragments without spin. Its barriers differed from our DFT code's by a mean 0.004 eV (0.6% of their mean size), and by at most 0.03."], "outcome": "On the lowest proposed path DFT found no saddle, and its products relaxed straight back to the reactants. The path may rise further, so the barrier is a lower bound for it. The top is no stationary point: DFT relaxed it with its reacting coordinates held where PET-MAD's path was highest, and with springs on any other bond within the adsorbate that was about to part.", "top_above_the_reactants_eV": {"rev-vdW-DF2": 0.21, "r²SCAN+rVV10": 0.27, "optB88-vdW": 0.19, "RPBE": 0.08, "range": "0.19 eV, 101% of their mean size (0.08 eV without RPBE)"}, "reaction_energy_eV": {"rev-vdW-DF2": -0.2, "r²SCAN+rVV10": -0.05, "optB88-vdW": -0.2, "RPBE": -0.18, "range": "0.15 eV, 95% of their mean size (0.15 eV without RPBE)", "signs": "agree"}, "rates": {"about": "By transition-state theory, at kT/h over the highest in free energy of the top and the two sides, with no tunnelling, diffusion or count of equivalent paths. Where two fragments meet, a constant is per site, and is to be multiplied by both coverages. The adsorbate's atoms vibrate harmonically on a rigid slab, with imaginary modes and those under 50 cm⁻¹ raised to that, which understates the entropy of what is loosely bound.", "°C": [200, 300, 400], "forward": {"rev-vdW-DF2_zero_point_change_to_the_top_eV": -0.01, "rev-vdW-DF2_prefactor_over_the_top_at_300_°C_per_s": "3.6e+12", "log10_rate_constant_per_s": {"rev-vdW-DF2": [10.4, 10.8, 11.0], "r²SCAN+rVV10": [9.8, 10.3, 10.6], "optB88-vdW": [10.6, 10.9, 11.2], "RPBE": [11.8, 12.0, 12.1], "range": [2.0, 1.7, 1.5], "range_without_RPBE": [0.8, 0.6, 0.6]}}, "backward": {"rev-vdW-DF2_zero_point_change_to_the_top_eV": 0.01, "rev-vdW-DF2_prefactor_over_the_top_at_300_°C_per_s": "4.9e+13", "log10_rate_constant_per_s": {"rev-vdW-DF2": [9.1, 9.9, 10.5], "r²SCAN+rVV10": [10.1, 10.8, 11.3], "optB88-vdW": [9.3, 10.1, 10.7], "RPBE": [10.7, 11.3, 11.7], "range": [1.6, 1.4, 1.2], "range_without_RPBE": [1.0, 0.9, 0.8]}}}, "in_rev-vdW-DF2": {"apart": {"Cu(cyclo[CH2CH2CHCHCH2CHCHCH])(hfac)*": "Cu to 3 Al and 2 Cu; C to 1 Al (×2); O to 1 Al (×2)", "Cu(hfac)*": "Cu to 3 Al and 2 Cu; O to 1 Al (×2); C to 1 Al", "cyclo[CH2CH2CHCHCH2CHCHCH]*": "C to 1 Al (×3)"}, "along_the_path": {"before": {"eV_against_the_top_on_the_structures_mesh": -0.22, "parting_Cu1–C19_Å": 2.2, "bonded": "Cu to 3 Al and 2 Cu; C to 1 Al (×2); O to 1 Al (×2)"}, "top": {"eV_against_the_top_on_the_structures_mesh": 0.0, "parting_Cu1–C19_Å": 3.71, "bonded": "Cu to 3 Al and 2 Cu; C to 1 Al (×2); O to 1 Al (×2)"}}, "at_the_top": {"bonds_to_the_slab_Å": {"Cu1–Cu(s)": [2.45, 2.54], "Cu1–Al(s)": [2.52, 2.56, 2.77], "C4–Al(s)": [2.06], "O21–Al(s)": [1.85], "C25–Al(s)": [2.18], "O26–Al(s)": [1.78]}, "own_bonds_Å": {"C2–C4": 1.47, "C4–C6": 1.54, "C6–C9": 1.51, "C9–C11": 1.36, "C11–C13": 1.5, "C13–C16": 1.54, "C2–C19": 1.35, "C16–C19": 1.51, "Cu1–O21": 2.05, "O21–C22": 1.37, "C22–C23": 1.35, "C23–C25": 1.49, "C25–O26": 1.42, "C25–C27": 1.53, "C27–F28": 1.37, "C27–F29": 1.36, "C27–F30": 1.36, "C22–C31": 1.51, "C31–F32": 1.36, "C31–F33": 1.35, "C31–F34": 1.37}, "bader_charge_e": -3.0, "bader_charges_e": {"Cu1": 0.03, "C2": -0.06, "C4": -0.54, "C6": 0.05, "C9": -0.07, "C11": -0.06, "C13": 0.03, "C16": 0.05, "C19": -0.05, "O21": -1.31, "C22": 0.53, "C23": -0.02, "C25": 0.06, "O26": -1.29, "C27": 1.67, "F28": -0.67, "F29": -0.62, "F30": -0.64, "C31": 1.71, "F32": -0.62, "F33": -0.63, "F34": -0.65}, "work_function_eV": {"clean": 4.1, "with_it": 4.49}, "d_band_centre_of_the_bonded_atoms_when_clean_eV": -3.58, "largest_move_of_a_slab_atom_Å": 0.58, "wavenumbers_cm-1": "32 38 42 45 50 58 60 64 81 86 96 110 116 121 149 150 154 193 207 213 226 240 273 274 294 306 324 326 348 366 372 394 461 474 497 513 537 551 565 599 617 621 653 681 687 706 709 725 754 784 799 846 850 865 895 918 939 945 957 975 994 1001 1014 1027 1036 1047 1064 1095 1114 1128 1149 1166 1188 1225 1243 1249 1254 1288 1299 1321 1330 1341 1380 1385 1393 1407 1441 1594 1609 1616 2755 2889 2895 2927 2939 2947 2985 2989 2996 3035 3048 3097", "structure_Å": "Cu1 0.00 0.00 1.30; C2 3.71 0.32 2.91; H3 3.79 1.36 2.58; C4 4.69 -0.57 2.25; H5 5.63 -0.01 2.15; C6 5.04 -1.93 2.87; H7 5.20 -1.81 3.96; H8 6.03 -2.22 2.48; C9 4.13 -3.11 2.65; H10 4.65 -4.05 2.41; C11 2.79 -3.26 2.87; H12 2.40 -4.27 2.69; C13 1.80 -2.32 3.48; H14 1.18 -1.83 2.70; H15 1.09 -2.95 4.04; C16 2.35 -1.24 4.44; H17 1.56 -1.03 5.18; H18 3.18 -1.67 5.01; C19 2.73 0.07 3.81; H20 2.14 0.93 4.11; O21 -1.87 -0.61 1.86; C22 -2.73 0.05 2.69; C23 -2.98 1.38 2.76; H24 -3.76 1.68 3.46; C25 -2.27 2.48 2.06; O26 -0.93 2.12 1.72; C27 -2.20 3.66 3.03; F28 -1.54 4.74 2.50; F29 -1.55 3.38 4.19; F30 -3.44 4.09 3.37; C31 -3.42 -0.90 3.64; F32 -2.51 -1.47 4.49; F33 -4.37 -0.31 4.40; F34 -4.02 -1.94 2.99; Cu(s) -0.16 -0.01 -1.23; Al(s) -2.36 -0.80 0.08; Cu(s) 1.93 0.74 -0.02; Al(s) -0.14 2.27 0.14; Al(s) 1.34 -1.65 -0.05; Al(s) 4.12 -0.72 0.28; Al(s) -3.41 2.99 0.29"}}, "notes": ["Whatever has over nine atoms other than H is in a wider cell than the rest. Each energy is taken against its own cell's clean slab."], "run_times": ["a search for a fragment's poses with the learned potential PET-MAD (172 atoms): 3,291 s on 16 vCPUs (Intel Xeon).", "a search for a step's saddles with the learned potential PET-MAD (172 atoms): 3,385 s on 16 vCPUs (Intel Xeon).", "rev-vdW-DF2 search for a saddle and its ends in our DFT code, with the learned potential PET-MAD choosing the steps (172 atoms): 2,089 s on 16 vCPUs (AMD EPYC).", "rev-vdW-DF2 relaxation of a slab in our DFT code (138 atoms): 83 s on 16 vCPUs (AMD EPYC).", "rev-vdW-DF2 single point on a slab in our DFT code, with a search for lower electronic states, 2 runs (138 atoms): 58 to 892 s each on 16 vCPUs (AMD EPYC, Intel Xeon).", "r²SCAN+rVV10 single point on a slab in our DFT code, with a search for lower electronic states, 2 runs (138 to 172 atoms): 311 to 905 s each on 16 vCPUs (AMD EPYC, Intel Xeon).", "optB88-vdW single point on a slab in our DFT code, with a search for lower electronic states, 2 runs (138 to 172 atoms): 182 to 238 s each on 16 vCPUs (Intel Xeon).", "RPBE single point on a slab in our DFT code, with a search for lower electronic states, 2 runs (138 to 172 atoms): 141 to 166 s each on 16 vCPUs (AMD EPYC, Intel Xeon).", "searches for saddles and their ends with a learned potential, and not DFT (172 atoms): 43 s on one shared H100.", "a run of our DFT code that needed more memory (172 atoms): 2,534 s on 16 vCPUs (Intel Xeon).", "rev-vdW-DF2 single point on a slab in our DFT code, with a search for lower electronic states (172 atoms): 311 s on 32 vCPUs (AMD EPYC).", "rev-vdW-DF2 force constants of an adsorbate by finite differences in our DFT code, 6 runs (172 atoms): 1,183 to 1,750 s each on 16 vCPUs (AMD EPYC, Intel Xeon)."]}